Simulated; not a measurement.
{"step": "the N vacancy + H₂ → 2 H on its cations, in a cell of charge +1", "site": "a vacancy of N", "place": "3.5 Å into the Al₀.₂₅Ga₀.₇₅N from interface 1, the Ga face, (0001), of GaN under Al₀.₂₅Ga₀.₇₅N", "stack": "Al₀.₂₅Ga₀.₇₅N on GaN(0001)", "series": ["the reactions of one N vacancy (at N193, a vacancy of N) in a stack of Al₀.₂₅Ga₀.₇₅N on GaN(0001), by the reagent", "the step the N vacancy + H₂ → 2 H on its cations, in a cell of charge +1, at the N vacancy of Al₀.₂₅Ga₀.₇₅N in a stack of Al₀.₂₅Ga₀.₇₅N on GaN(0001), by its depth at interface 1, the Ga face, (0001), of GaN under Al₀.₂₅Ga₀.₇₅N"], "model": "The clean cell has 320 atoms and is 12.7 × 11.0 Å in the plane. It repeats 13 Å of GaN and 13 Å of Al₀.₂₅Ga₀.₇₅N, with no vacuum. The cell is a coherent (0001) superlattice of 13 Å of GaN and 13 Å of Al₀.₂₅Ga₀.₇₅N, with GaN's r²SCAN lattice constant in the plane (a = 3.184 Å). The Al₀.₂₅Ga₀.₇₅N is stretched by 0.7%. An alloy is ordered, so that each site's four neighbours have their sublattice's mean composition, and its band edges differ somewhat from a random one's. The stack has no carriers to screen its interfaces' polarisation charges, so each layer has a field, and there is no electron gas. It was built from the ideal lattices, and r²SCAN relaxed its atoms and its period.", "method": "Plane-wave PAW DFT in our DFT code, with waves that fade out about a cutoff of 510 eV and end at 561, the one k-point (¼, ¼, ¼) and 0.01 eV of Gaussian smearing. A model of springs sketched routes for this step, with its possible partners and the sides from which they meet. A learned potential followed those, and proposed 4 routes. The meta-GGA r²SCAN took a single point at each one's top, and relaxed the ends of each, with all atoms free in a fixed lattice. It ran a climbing-image nudged elastic band of five inner images on 3 of them, and the one with about the lowest top is given, with a preference for the named bonds and for low ends. The screened hybrid HSE06 then relaxed that route's ends and band again. The values in the double range-separated hybrid HISS are single points on HSE06's structures. A charge's periodic images are removed by this study's own solution of Komsa and Pasquarello's model for layered dielectrics. A band edge is the bulk's in the same functional, lined up by the potential in its layer. Every functional's start, top and end were solved with a search for lower electronic states. This is one step at one site of one model, and another mechanism can be lower. The energies have no vibrations, tunnelling or temperature.", "known_errors": "Against 10 measured activation energies of H₂'s reaction with dangling bonds and of the H's loss, with zero-point terms, HSE06 was 0.35 eV off on average (16% of their size). That missed our marks, but beat predicting no change between like cases. The others' mean misses were: HISS 0.36 eV (17%), r²SCAN 0.39 eV (18%). At the Si and Ge of a channel, its barriers counted from H₂ in the gas were on average 0.33 eV too low (21%), and its energies to free an H atom 0.48 eV too high (18%). Some of the measured barriers count from H₂ dissolved in the oxide, which could move that first error by 0.1 eV (6%) either way. Those are all in Si, SiGe, SiC or SiO₂, and no other material's, passivant's or step's energy was checked. In 162 cases drawn at random, a wider search from another seed found a top over 0.1 eV lower in r²SCAN for 11, by up to 1.05 eV (65% of its barrier). In 124 cases, VASP's r²SCAN barrier on the same structures differed by 0.01 eV on average (0.9%).", "notes": ["In HSE06 and r²SCAN the start's H₂ is stretched, so it is bound to the site and not free."], "conventions": "The reaction energy is the end's less the start's. Each is this route's own local minimum, with the reactants or the products side by side, and their lowest form can lie well under it. Atoms keep their numbers in the clean stack, but for added ones and the site's own H, which follow those, and z runs across the layers. Each near atom is given in one periodic image, so a bond may cross the cell's edge. An IAO charge is an atom's charge in our DFT code's intrinsic atomic orbitals. This thin cell's gap is wider than the bulk's, so it can hold a carrier on atoms that it would leave in a thick layer.", "bonds_in_HSE06": {"broken": ["H321–H322"], "formed": ["Ga213–H322", "Ga217–H322", "Ga221–H321"]}, "barrier_eV": {"HSE06": 0.18, "HISS": 0.19, "r²SCAN": 0.14}, "reverse_barrier_eV": {"HSE06": 1.83, "HISS": 2.06, "r²SCAN": 1.84}, "reaction_energy_eV": {"HSE06": -1.65, "HISS": -1.87, "r²SCAN": -1.7}, "agreement_of_the_functionals": {"spread_of_the_barrier": "0.05 eV, or 28% of HSE06's barrier", "all_give_the_reaction_energy_one_sign": true}, "paths": {"HSE06": {"distance_along_it_angstrom": [0.0, 0.41, 0.87, 1.45, 1.95, 2.55, 3.07], "uncorrected_energy_eV": [0.0, 0.04, 0.18, -0.6, -1.18, -1.55, -1.65], "lengths_angstrom": {"Al177–H321": [1.88, 1.79, 1.67, 1.62, 1.67, 1.74, 1.75], "Ga213–H322": [2.78, 2.51, 2.2, 1.77, 1.62, 1.67, 1.72], "Ga217–H321": [2.56, 2.52, 2.47, 2.45, 2.38, 2.54, 2.78], "Ga217–H322": [2.18, 2.19, 2.11, 2.07, 2.04, 1.8, 1.71], "Ga221–H321": [2.55, 2.48, 2.41, 2.35, 2.11, 1.75, 1.69], "H321–H322": [0.78, 0.8, 0.98, 1.56, 1.79, 1.85, 1.85]}}, "r²SCAN": {"distance_along_it_angstrom": [0.0, 0.34, 0.78, 1.32, 1.87, 2.44, 3.01], "uncorrected_energy_eV": [0.0, 0.03, 0.14, -0.49, -1.18, -1.57, -1.7], "lengths_angstrom": {"Al177–H321": [1.85, 1.77, 1.67, 1.62, 1.67, 1.74, 1.75], "Ga213–H322": [2.74, 2.51, 2.2, 1.8, 1.61, 1.65, 1.71], "Ga217–H321": [2.54, 2.51, 2.47, 2.45, 2.36, 2.51, 2.77], "Ga217–H322": [2.17, 2.16, 2.09, 2.06, 2.03, 1.81, 1.7], "Ga221–H321": [2.54, 2.48, 2.41, 2.35, 2.11, 1.75, 1.68], "H321–H322": [0.79, 0.81, 0.97, 1.5, 1.8, 1.85, 1.85]}}}, "hydrogen's_vibrations_in_r²SCAN": {"moving_atoms_with_all_others_held": ["H321", "H322"], "harmonic_modes_per_cm": {"start": [483, 713, 915, 1023, 1183, 3435], "top": ["661i", 706, 923, 1055, 1438, 1725], "end": [597, 717, 832, 1320, 1605, 1613]}, "zero_point_energy_to_add_eV": {"barrier": {"H": -0.118, "D": -0.084}, "reverse_barrier": {"H": -0.052, "D": -0.037}, "reaction_energy": {"H": -0.066, "D": -0.047}}}, "rates": {"about": "Estimates as (kT/h) exp(−barrier/kT), with any zero-point term above, and with no entropy or tunnelling. They are for atoms that already lie as at that end, so the supply of a reactant isn't in them. A barrier under 0.15 eV has none, nor has a path with no top between its ends, or an end that is held or that lies over a dip. The isotope ratio is from the harmonic partition functions of the modes above. An error of 0.1 eV is a factor of 18 at 125 °C, and of 6 at 400 °C.", "reverse at 125 °C": {"log10_per_second": {"HSE06": -9.6, "HISS": -12.5, "r²SCAN": -9.7}, "spread_in_decades": 2.9, "rate_over_that_with_D_for_every_moving_H": 1.7}, "reverse at 400 °C": {"log10_per_second": {"HSE06": -0.2, "HISS": -1.9, "r²SCAN": -0.2}, "spread_in_decades": 1.7, "rate_over_that_with_D_for_every_moving_H": 1.5}}, "electrons_in_HSE06": {"gap of GaN, eV": 3.21, "start": {"iao_charges": {"H321": 0.0, "H322": 0.04, "Al177": 1.09, "Ga221": 0.71, "Ga217": 0.7, "Ga213": 0.54}, "localised orbitals over the valence edge of GaN": [{"eV": 0.44, "spin": "both", "filling": 1.0, "largest_shares": {"Ga213": 0.17, "H322": 0.12, "Ga217": 0.08, "Ga221": 0.08}}, {"eV": 3.61, "spin": "both", "filling": 0.0, "largest_shares": {"Ga217": 0.16, "Ga221": 0.13, "H322": 0.1, "Ga213": 0.06}}]}, "top": {"iao_charges": {"H321": -0.16, "H322": 0.05, "Al177": 1.05, "Ga221": 0.81, "Ga217": 0.75, "Ga213": 0.55}, "localised orbitals over the valence edge of GaN": [{"eV": 0.75, "spin": "both", "filling": 1.0, "largest_shares": {"H321": 0.17, "H322": 0.15, "Ga213": 0.13, "N229": 0.05}}, {"eV": 3.55, "spin": "both", "filling": 0.0, "largest_shares": {"H322": 0.14, "Ga217": 0.14, "Ga221": 0.13, "N199": 0.06}}]}, "end": {"iao_charges": {"H321": -0.22, "H322": -0.18, "Al177": 1.05, "Ga221": 0.79, "Ga217": 0.8, "Ga213": 0.8}, "localised orbitals over the valence edge of GaN": [{"eV": 3.94, "spin": "both", "filling": 0.0, "largest_shares": {"H322": 0.06, "Ga213": 0.06, "H321": 0.05, "Ga217": 0.05}}]}}, "ends_in_HSE06": {"start": [{"atom": "H321", "bonds_angstrom": {"H322": 0.783, "Al177": 1.879}, "bond_angles_degrees": [82.9]}, {"atom": "H322", "bonds_angstrom": {"H321": 0.783}}, {"atom": "Al177", "bonds_angstrom": {"N165": 1.843, "N169": 1.853, "N173": 1.854, "H321": 1.879}, "bond_angles_degrees": [74.8, 75.2, 117.4, 117.6, 123.0, 137.6]}, {"atom": "Ga221", "bonds_angstrom": {"N237": 1.907, "N199": 1.925, "N202": 1.952}, "bond_angles_degrees": [111.2, 111.7, 114.8]}, {"atom": "Ga217", "bonds_angstrom": {"N233": 1.909, "N197": 1.928, "N206": 1.957}, "bond_angles_degrees": [110.8, 111.3, 114.7]}, {"atom": "Ga213", "bonds_angstrom": {"N229": 1.963, "N201": 1.99, "N207": 1.991}, "bond_angles_degrees": [106.9, 107.0, 107.2]}], "end": [{"atom": "H321", "bonds_angstrom": {"Ga221": 1.694, "Al177": 1.749}, "bond_angles_degrees": [150.4]}, {"atom": "H322", "bonds_angstrom": {"Ga217": 1.706, "Ga213": 1.716}, "bond_angles_degrees": [156.6]}, {"atom": "Al177", "bonds_angstrom": {"H321": 1.749, "N173": 1.855, "N165": 1.868, "N169": 1.871}, "bond_angles_degrees": [85.4, 110.6, 110.9, 111.8, 117.6, 117.7]}, {"atom": "Ga221", "bonds_angstrom": {"H321": 1.694, "N202": 1.914, "N199": 1.916, "N237": 1.944}, "bond_angles_degrees": [96.1, 96.9, 110.6, 110.8, 118.4, 123.6]}, {"atom": "Ga217", "bonds_angstrom": {"H322": 1.706, "N233": 1.913, "N197": 1.914, "N206": 1.937}, "bond_angles_degrees": [92.9, 94.1, 110.8, 114.9, 116.1, 126.1]}, {"atom": "Ga213", "bonds_angstrom": {"H322": 1.716, "N201": 1.912, "N229": 1.913, "N207": 1.939}, "bond_angles_degrees": [92.5, 94.2, 110.7, 115.0, 116.0, 126.6]}]}, "near_atoms_in_HSE06_angstrom": {"start": {"H322": [0.45, 0.25, -0.37], "H321": [0.99, 0.56, -0.85], "Ga217": [-0.25, 1.77, 1.03], "Al177": [-0.15, -0.1, -2.19], "Ga221": [1.43, -1.12, 1.03], "Ga213": [-1.67, -0.97, 0.95], "N206": [1.38, 2.59, 0.31], "N169": [-0.22, 1.75, -2.37], "N202": [2.94, -0.11, 0.31], "N173": [1.41, -1.07, -2.37], "N165": [-1.75, -1.02, -2.29], "N197": [-1.82, 2.62, 0.3], "N199": [1.36, -2.9, 0.3], "N207": [-1.74, -2.86, 0.31], "N201": [-3.34, -0.09, 0.31], "N237": [1.37, -1.03, 2.94], "Ga190": [1.39, 2.65, -1.67], "N233": [-0.2, 1.69, 2.94], "Ga186": [3.0, -0.14, -1.67], "Al241": [-0.2, -0.13, 3.51], "Al210": [2.97, 1.7, 0.92], "N229": [-1.75, -1.02, 2.91], "Ga183": [1.4, -2.89, -1.67], "Al209": [-3.39, 1.71, 0.92], "N162": [2.97, 1.71, -2.29], "Ga153": [-0.2, 1.79, -4.32], "Ga157": [1.46, -1.08, -4.33], "Ga149": [-1.82, -1.06, -4.29], "Ga245": [-1.82, 2.65, 3.52], "Ga247": [1.39, -2.91, 3.52], "N129": [-0.19, -0.12, -4.82], "Ga249": [-3.38, -0.11, 3.49], "Ga222": [-4.96, -1.04, 0.92]}, "top, those over 0.1 Å from the start": {"H322": [0.0, 0.0, 0.0], "H321": [0.65, 0.29, -0.67], "Ga221": [1.53, -1.15, 1.05]}, "end, those over 0.1 Å from the start": {"H322": [-0.89, 0.29, 0.8], "H321": [0.41, -0.5, -0.24], "Ga217": [-0.29, 1.88, 1.03], "Al177": [-0.09, -0.18, -1.88], "Ga221": [1.53, -1.12, 0.87], "Ga213": [-1.96, -1.03, 1.02], "N169": [-0.18, 1.65, -2.24], "N201": [-3.44, -0.06, 0.31], "N237": [1.33, -1.0, 2.8], "Ga153": [-0.18, 1.71, -4.24]}}, "other_routes_in_r²SCAN": ["Its top lies 0.00 eV over the given one's.", "Its top lies 0.00 eV over the given one's."], "run_times": ["r²SCAN relaxation in our DFT code (320 atoms): 90 s on 16 vCPUs (AMD EPYC).", "r²SCAN single point with a search for lower states in our DFT code, 4 runs (320 to 321 atoms): 120 to 188 s each on 32 vCPUs (AMD EPYC).", "sketches of the reaction's routes from a model of springs: 6 s on 2 vCPUs (AMD EPYC).", "searches for saddles and their ends with a learned potential, and not DFT (321 atoms): 32 s on one shared H100.", "r²SCAN single point in our DFT code, 4 runs (321 atoms): 75 to 147 s each on 16 vCPUs (AMD EPYC, Intel Xeon).", "r²SCAN relaxation of a reaction's end in our DFT code, 9 runs (321 atoms): 109 to 321 s each on 16 vCPUs (AMD EPYC, AMD EPYC 9755, Intel Xeon).", "r²SCAN elastic band in our DFT code, 3 runs (321 atoms): 759 to 4,248 s each on 32 vCPUs (AMD EPYC, Intel Xeon).", "HSE06 relaxation in our DFT code (320 atoms): 226 s on 32 vCPUs (AMD EPYC).", "HSE06 single point with a search for lower states in our DFT code (320 atoms): 52 s on one H200.", "HSE06 relaxation of a reaction's end in our DFT code, 2 runs (321 atoms): 179 to 219 s each on 32 vCPUs (AMD EPYC).", "HSE06 elastic band in our DFT code (321 atoms): 129 s on one H100.", "HSE06 single point with a search for lower states in our DFT code, 3 runs (321 atoms): 53 to 54 s each on one H100.", "HISS single point with a search for lower states in our DFT code, 3 runs (321 atoms): 66 to 68 s each on one H100.", "HISS single point with a search for lower states in our DFT code (320 atoms): 78 s on one H200.", "r²SCAN displacements of hydrogen in our DFT code, 3 runs (321 atoms): 632 to 1,814 s each on 16 vCPUs (AMD EPYC, Intel Xeon)."]}